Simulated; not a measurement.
{"formula": "MgCuAl2", "space_group": "Cmcm", "property": "electric field gradients and quadrupole couplings", "method": {"name": "r²SCAN", "program": "dft", "known_error": "In our tests on 74 crystals, 83 quadrupole couplings of various elements lay typically 10% from the measured ones, and within 25% four times in five, though small ones can be far off."}, "notes": ["The gradients are for atoms at rest. Vzz is the tensor's principal value of largest size. A coupling is the size of eQVzz/h, for the isotope's tabulated quadrupole moment Q (Stone, IAEA, INDC(NDS)-0833, 2021)."], "caution": "Some of these results are doubtful; see the notes after them.", "structure": {"cell": {"a": 3.988, "b": 9.222, "c": 7.054}, "sites": [["Mg", "4c", 0, 0.0651, 0.25], ["Cu", "4c", 0, 0.7804, 0.25], ["Al", "8f", 0, 0.3547, 0.0555]], "relaxed_in": "r²SCAN", "starting_structure": "a measured one from the Crystallography Open Database"}, "values": {"sites": {"Mg": {"Vzz_1e21_V_per_m2": 1.49, "asymmetry": 0.96, "isotope": "25Mg", "quadrupole_coupling_size_MHz": 7.15, "highest_NQR_line_MHz": 1.9}, "Cu": {"Vzz_1e21_V_per_m2": -0.89, "asymmetry": 0.49, "Vzz_axis": "along a", "isotope": "63Cu", "quadrupole_coupling_size_MHz": 4.74, "highest_NQR_line_MHz": 2.46}, "Al": {"Vzz_1e21_V_per_m2": 0.85, "asymmetry": 0.96, "isotope": "27Al", "quadrupole_coupling_size_MHz": 3.02, "highest_NQR_line_MHz": 0.805}}}, "ground_state": {"method": "r²SCAN", "program": "dft", "energy_above_hull_meV_per_atom": 0, "magnetic_order": "none"}, "notes_on_the_results": {"notes": ["At Cu, a coarser mesh of k-points changes the gradient by 11%.", "By Löwdin's projections, Cu's d orbitals hold 9.72 electrons, and dxy + dx²−y² − (dxz + dyz)/2 − dz² is +0.02, with z along the axis of Vzz. These counts move charge from anions to cations, so they compare only between sites with like neighbours, and to about 0.03 electron. A positive imbalance makes Vzz more positive, but uneven p orbitals, which aren't counted, often outweigh it.", "At Mg and Al, a coarser mesh of k-points may change the gradient by up to a quarter, or by 0.04 × 10²¹ V/m² where it is small.", "Where the asymmetry is near 1, Vzz's sign and axis say little."]}, "run_times": {"this_property": ["r²SCAN single point with electric field gradients, 2 runs (8 atoms): 7 s (1,470 k-points) and 13 s (2,916 k-points) on 16 vCPUs (AMD EPYC).", "r²SCAN single point (8 atoms, 800 k-points): 19 s on 4 vCPUs (AMD EPYC).", "Together these used 6.6 vCPU-minutes."]}}